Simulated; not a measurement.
{"formula": "NaTiO(PO4)", "space_group": "Pna2_1", "property": "effective masses", "method": {"name": "r²SCAN without spin–orbit coupling or phonons, as the bare bands' conductivity masses, averaged over each edge's carriers at 300 K", "program": "The DFT code and BoltzTraP2 26.3.1"}, "notes": ["A carrier's mass is the harmonic mean over directions.", "The distance to the next band is the least at one k-point, among the states within 0.1 eV of the edge.", "A density-of-states mass gives the effective density of states at 300 K, and can lie under the conductivity mass where a band isn't parabolic.", "Values are capped at 50 mₑ. A heavier mass is only rough, and the interpolation's noise can make it far too light.", "Coordinates of k are in the reciprocal axes of the conventional cell.", "The remaining notes are on the crystal's structure and ground state.", "In a wide-gap oxide of Ti, V, Nb, Ta, Mo or W, the gap in r²SCAN is typically 0 to 15% below the measured edge of absorption, by our tests."], "caution": "Some of these results are doubtful; see the notes after them.", "values": {"electron_mass_mₑ": 14, "electron_masses_by_direction_mₑ": {"along c": 8.3, "along b": 13, "along a": "over 50"}, "electron_density_of_states_mass_mₑ": 18, "effective_density_of_conduction_states_at_300_K_per_cm3": 1.9e+21, "conduction_bottom_at": "zone-boundary point k = (0, 0.5, 0.5)", "distance_to_the_next_conduction_band_eV": 0.0, "hole_mass_mₑ": 13, "hole_masses_by_direction_mₑ": {"along c": 7.8, "along a": 12, "along b": 38}, "hole_density_of_states_mass_mₑ": 9.5, "effective_density_of_valence_states_at_300_K_per_cm3": 7.3e+20, "valence_top_at": "Γ", "distance_to_the_next_valence_band_eV": 0.0}, "structure": {"cell": {"a": 12.592, "b": 6.273, "c": 10.567}, "sites": [["Na", "4a", 0.1005, 0.2447, 0], ["Na", "4a", 0.1612, 0.7001, 0.2997], ["Ti", "4a", 0.1297, 0.9764, 0.57], ["Ti", "4a", 0.2279, 0.7138, 0.8341], ["P", "4a", 0.0185, 0.1571, 0.3038], ["P", "4a", 0.1836, 0.4722, 0.5678], ["O", "4a", 0.0055, 0.0694, 0.168], ["O", "4a", 0.0268, 0.9726, 0.3979], ["O", "4a", 0.0757, 0.6944, 0.8385], ["O", "4a", 0.1094, 0.2807, 0.5775], ["O", "4a", 0.1168, 0.6654, 0.5294], ["O", "4a", 0.1191, 0.2965, 0.3046], ["O", "4a", 0.2097, 0.9458, 0.7031], ["O", "4a", 0.2297, 0.9437, 0.9653], ["O", "4a", 0.2428, 0.0039, 0.4465], ["O", "4a", 0.2413, 0.5032, 0.6945]], "relaxed_in": "r²SCAN", "starting_structure": "a calculated one from the Materials Cloud three-dimensional crystals database, as copied in the data set Massive Atomic Diversity"}, "ground_state": {"method": "r²SCAN", "program": "dft", "energy_above_hull_meV_per_atom": 18, "magnetic_order": "none"}, "notes_on_the_results": {"notes": ["The conduction band comes within 0.02 eV of its bottom at Γ too.", "Electrons, whose edge lies at the zone-boundary point k = (0, 0.5, 0.5): 8.35 mₑ along c, 12.6 along b and 59 along a, with a harmonic mean of 13.9. Their band comes within 0.02 eV of that edge at Γ, where the gap counts as direct. Their density-of-states mass, with all bands and valleys, is 17.8 mₑ. Two bands meet at the edge, to within 5 meV.", "HSE06 puts the valence top at zone-boundary point k = (0, 0.5, 0.5), so the holes' masses may differ from these.", "The remaining notes are on the crystal's structure and ground state.", "The crystal lies 18 meV per atom above another structure of this formula, one from the Materials Project in space group P2_1/c."], "on_the_method": {"known_error": "We have no test on bands as narrow as its electrons' and holes', whose masses depend strongly on the functional, and whose real carriers often hop as small polarons."}}, "run_times": {"this_property": ["r²SCAN single point with band energies, 6 runs (64 atoms, 12 k-points): from 10 s (bands at 1 k-point) to 9.9 min (bands at 320 k-points) on 16 vCPUs, summing to 24 min.", "BoltzTraP2, band interpolation and Boltzmann transport (64 atoms, 28 bands, 217 irreducible k-points): 6 s on 4 vCPUs (Intel Xeon).", "Together these used 6.5 vCPU-hours."]}}